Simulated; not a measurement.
{"formula": "Na(H3PO4)(H2PO4)", "space_group": "P2_1/c", "property": "band gap", "method": {"name": "HSE06, without phonons or spin–orbit coupling, but for the values that name the coupling", "program": "dft"}, "structure": {"cell": {"a": 8.479, "b": 7.79, "c": 10.399, "beta": 90.66}, "sites": [["Na", "4e", 0.2209, 0.0878, 0.1635], ["H", "4e", 0.0411, 0.598, 0.8998], ["H", "4e", 0.1697, 0.7073, 0.1904], ["H", "4e", 0.1915, 0.0377, 0.8595], ["H", "4e", 0.4366, 0.1546, 0.5206], ["H", "4e", 0.4745, 0.6683, 0.6655], ["P", "4e", 0.0392, 0.2413, 0.43], ["P", "4e", 0.4143, 0.5068, 0.1921], ["O", "4e", 0.0034, 0.2138, 0.5758], ["O", "4e", 0.106, 0.0859, 0.3658], ["O", "4e", 0.1136, 0.696, 0.6422], ["O", "4e", 0.1505, 0.1014, 0.9403], ["O", "4e", 0.259, 0.5561, 0.2533], ["O", "4e", 0.3842, 0.1576, 0.6074], ["O", "4e", 0.463, 0.547, 0.7008], ["O", "4e", 0.4864, 0.65, 0.1145]], "relaxed_in": "r²SCAN", "starting_structure": "a measured one, of the deuterated compound, from the Crystallography Open Database"}, "values": {"band_gap_eV": 7.57, "gap_type": "direct", "valence_top_at": "Γ", "conduction_bottom_at": "Γ", "least_direct_gap_eV": 7.57, "band_gap_with_spin_orbit_eV": 7.57}, "ground_state": {"method": "r²SCAN", "program": "dft", "energy_above_hull_meV_per_atom": 0, "band_gap_eV": 6.41, "magnetic_order": "none"}, "notes_on_the_results": {"notes": ["Spin–orbit coupling doesn't change the gap in r²SCAN on this structure, and so is taken not to change HSE06's."], "on_the_method": {"known_error": "In our tests on 19 crystals other than halides to which it gave over 6 eV, HSE06 missed the measured gap, mostly an edge of absorption, by 0.65 eV on average, and was usually too narrow."}}, "run_times": {"this_property": ["HSE06 single point with band energies (64 atoms, 8 k-points, bands at 4 k-points): 38 s on 16 vCPUs (AMD EPYC).", "r²SCAN+SOC single point with band energies (64 atoms, 18 k-points, with a search for the band edges over many further k-points): 47 s on 16 vCPUs (AMD EPYC).", "Together these used 23 vCPU-minutes.", "Of these, the runs added for a study of the band edges with spin–orbit coupling (methods run: r²SCAN+SOC) used 13 vCPU-minutes.", "A calculation may also rest on runs that weren't added for it."]}}